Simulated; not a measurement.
{"formula": "SnNb3S6", "space_group": "P6_3/mcm", "property": "plasma frequency and Fermi velocity", "method": {"name": "r²SCAN", "program": "The DFT code and BoltzTraP2 26.3.1", "known_error": "In our tests on 28 metals, its plasma frequencies missed the measured ones by 13% in the median and were mostly too high, most of all in the magnets Fe and FeSn, at 1.7 and 2.6 times the measured."}, "notes": ["BoltzTraP2 interpolated the bands from 120 irreducible k-points. The sums over the Fermi surface are at 300 K, without spin–orbit coupling. The plasma frequency is Drude's, unscreened. All electrons are taken to have one mean free path λ, which isn't calculated. Correlations that make electrons heavier are left out."], "structure": {"cell": {"a": 5.827, "c": 14.479}, "sites": [["Sn", "2b", 0, 0, 0], ["Nb", "2a", 0, 0, 0.25], ["Nb", "4c", "1/3", "2/3", 0.25], ["S", "12k", 0.3347, 0, 0.1428]], "relaxed_in": "r²SCAN", "starting_structure": "a calculated one from the Materials Project"}, "values": {"plasma_frequency_eV": 2.24, "rms_fermi_velocity_1e5_m_per_s": 3.77, "resistivity_times_mean_free_path_1e-16_ohm_m2": 37.8, "lowest_plasma_frequency_eV": 0.49, "highest_plasma_frequency_eV": 2.72, "resistivity_times_mean_free_path_along_best_axis_1e-16_ohm_m2": 25.6, "resistivity_times_mean_free_path_along_worst_axis_1e-16_ohm_m2": 724}, "ground_state": {"method": "r²SCAN", "program": "dft", "energy_above_hull_meV_per_atom": 0, "magnetic_order": "none"}, "notes_on_the_results": {"notes": ["The plasma frequency is 2.72 eV in the ab plane and 0.49 along c, with a root mean square of 2.24.", "The resistivity times λ is 25.6 × 10⁻¹⁶ Ω m² in the ab plane and 724 along c, with a harmonic mean of 37.8."]}, "run_times": {"this_property": ["r²SCAN single point with band energies, 5 runs (20 atoms, 147 k-points): from 8 s (bands at 48 k-points) to 31 s (bands at 320 k-points) on 16 vCPUs (AMD EPYC), summing to 89 s.", "BoltzTraP2, band interpolation and Boltzmann transport, 3 runs (20 atoms, 7 bands): from 3 s (30 irreducible k-points) to 3 s (120 irreducible k-points) on 4 vCPUs (AMD EPYC), summing to 9 s.", "Together these used 24 vCPU-minutes."]}}